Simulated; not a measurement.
{"formula": "Hf5Mn4Co", "space_group": "P4/mmm", "property": "relaxed structure and formation energy", "method": {"name": "r²SCAN", "program": "our DFT code", "known_error": "On magnetic metals in our tests, it missed measured formation enthalpies by 0.08 eV per atom and volumes by 2% on average. Its competing phases and elements may have used any of our builds. Put on one zero, their energies agreed within 0.13 meV per atom in nine of ten, but about one magnetic run in fifty ended in another state."}, "notes": ["A learned potential took the relaxation's first steps, and DFT finished it. No distortion of lower symmetry was looked for, except any that an order of spins or orbitals brings, so the crystal may be unstable against one.", "The values with spin–orbit coupling rest on a further run, with no atom moved and the spins started along c. All the others leave it out. In our tests on six compounds, our DFT code and VASP differed by 0.01 eV per atom on average in the coupling's effect on the formation energy.", "The hull is built from a list of measured and predicted phases of these elements, in the same method. Most of those were relaxed by a learned potential and then loosely by DFT, which in a few left the potential's cell as it was.", "In our tests the cohesive energies of 22 transition metals missed by 0.4 eV per atom on average, and a compound carries its elements' errors in proportion.", "The states at the Fermi level are averaged over about 0.1 eV.", "A label such as Hf1 counts that element's sites, in the structure's order.", "The formation energy is relative to hcp Hf, antiferromagnetic δ-Mn (lower in r²SCAN than its usual form) and ferromagnetic fcc Co (lower in r²SCAN than its usual form).", "Our list of phases has no other structure of this formula, so none was compared.", "r²SCAN puts the magnetic metals Cr, Fe and Co too low in energy beside many of their compounds, so one that has been made can seem unstable, most of all where that element is among its competing phases. In our tests, the formation energies of CoSb, Co₂P, Zr₂Co, HfCo₂, FeGe, FeSi and Cr₃Si lay about 0.1 to 0.2 eV per atom above measured ones, but those of Pt's alloys with Cr or Fe (CrPt₃, FePt, FePt₃ and Fe₃Pt) lay about as far below.", "r²SCAN can give a metal moments that are too large, or that the real one lacks, and can choose the wrong order.", "r²SCAN's large moments on Mn made several metals' volumes over 5% too large in our tests."], "structure": {"cell": {"a": 3.161, "c": 16.605}, "sites": [["Hf", "1a", 0, 0, 0], ["Hf", "2g", 0, 0, 0.2198], ["Hf", "2g", 0, 0, 0.4041], ["Mn", "2h", 0.5, 0.5, 0.1115], ["Mn", "2h", 0.5, 0.5, 0.3111], ["Co", "1d", 0.5, 0.5, 0.5]], "relaxed_in": "r²SCAN", "before_relaxation": {"source": "a calculated one from the Alexandria database", "space_group": "P4/mmm", "cell": {"a": 3.164, "c": 15.784}, "sites": [["Hf", "1a", 0, 0, 0], ["Hf", "2g", 0, 0, 0.202], ["Hf", "2g", 0, 0, 0.3998], ["Mn", "2h", 0.5, 0.5, 0.0998], ["Mn", "2h", 0.5, 0.5, 0.3025], ["Co", "1d", 0.5, 0.5, 0.5]]}}, "values": {"formation_energy_eV_per_atom": -0.088, "energy_above_hull_meV_per_atom": 109, "cohesive_energy_eV_per_atom": 5.03, "band_gap_eV": 0.0, "states_at_fermi_level_per_eV_per_atom": 0.79, "unenhanced_sommerfeld_coefficient_mJ_per_K2_per_mol_of_atoms": 1.85, "density_g_per_cm3": 11.72, "volume_Å3_per_atom": 16.59, "magnetic_order": "ferrimagnetic", "kind_of_order_is_decided_in_this_method": true, "net_moment_μB_per_formula_unit": 5.31, "formation_energy_with_spin_orbit_eV_per_atom": -0.099, "band_gap_with_spin_orbit_eV": 0.0, "states_at_fermi_level_with_spin_orbit_per_eV_per_atom": 0.76, "dimensions_of_bonding": 3, "is_polar": false, "nearest_neighbours_Å": {"Hf–Mn": 2.7, "Hf–Co": 2.74}, "neighbours": {"Hf1": "8 Mn at 2.90 Å and 6 Hf (4 at 3.16 and 2 at 3.65 Å)", "Hf2": "8 Mn (4 at 2.70 and 4 at 2.87 Å) and 6 Hf (1 at 3.06, 4 at 3.16 and 1 at 3.65 Å)", "Hf3": "4 Mn at 2.72 Å, 4 Co at 2.74 Å and 6 Hf (1 at 3.06, 4 at 3.16 and 1 at 3.18 Å)", "Mn1": "8 Hf (4 at 2.87 and 4 at 2.90 Å) and 4 Mn at 3.16 Å", "Mn2": "8 Hf (4 at 2.70 and 4 at 2.72 Å), 1 Co at 3.14 Å and 4 Mn at 3.16 Å", "Co": "8 Hf at 2.74 Å, 2 Mn at 3.14 Å and 4 Co at 3.16 Å"}, "lowest_mixture_of_other_formulas": [{"formula": "HfMn2", "space_group": "P6_3/mmc", "share_of_atoms": 0.6, "formation_energy_eV_per_atom": -0.192, "structure_is_from": "the Materials Project"}, {"formula": "HfCo", "space_group": "Pm-3m", "share_of_atoms": 0.2, "formation_energy_eV_per_atom": -0.412, "structure_is_from": "the Materials Project"}, {"formula": "Hf", "share_of_atoms": 0.2}], "energy_above_that_mixture_meV_per_atom": 109}, "run_times": {"relaxation_and_ground_state": ["The learned potential PET-OMat, first guess at the structure, which DFT may not use (10 atoms): 8 s on 4 vCPUs (Intel Xeon).", "Our DFT code, r²SCAN single point, 3 runs (10 atoms, spin-polarised): from 1.7 min (324 k-points, light settings) to 6.3 min (50 k-points) on 4 vCPUs (Intel Xeon), summing to 9.8 min.", "Our DFT code, r²SCAN single point (20 atoms, 144 k-points, spin-polarised, light settings): 3.3 min on 16 vCPUs (AMD EPYC).", "Our DFT code, r²SCAN relaxation, 10 runs (spin-polarised): from 15 s (10 atoms, 256 k-points, 6 steps) to 3.7 min (40 atoms, 72 k-points, 7 steps) on 16 vCPUs, summing to 12 min.", "Our DFT code, r²SCAN single point, 18 runs (10 atoms, spin-polarised): from 32 s (324 k-points, light settings) to 1.7 min (484 k-points) on 4 vCPUs (Intel Xeon), summing to 19 min.", "Our DFT code, r²SCAN single point, 23 runs (spin-polarised): from 14 s (20 atoms, 196 k-points, light settings) to 6.1 min (40 atoms, 128 k-points) on 16 vCPUs, summing to 25 min.", "Our DFT code, r²SCAN single point with band energies (10 atoms, 512 k-points, bands at 162 k-points, spin-polarised): 47 s on 16 vCPUs (Intel Xeon).", "Our DFT code, r²SCAN single point with density of states (10 atoms, 162 k-points, 1,296-point k-mesh for the density of states, spin-polarised): 25 s on 16 vCPUs (Intel Xeon).", "Our DFT code, r²SCAN+SOC single point with density of states (10 atoms, 162 k-points, 1,296-point k-mesh for the density of states): 81 s on 16 vCPUs (Intel Xeon).", "Together these used 14 vCPU-hours."]}}